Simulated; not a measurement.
{"title": "C in place of Si, by its depth in Si(001)-2×1, strained by +3.0% in its plane", "sort": "surface segregation", "process": "epitaxy on Si from the vapour, or its doping, pretreatment or contamination", "equation": "C (deep) + Si (shallow) → C (shallow) + Si (deep)", "surface": "Si(001)-2×1, strained by +3.0% in its plane: rows of dimers, eight to a cell. It is clean.", "series": [{"series": "surface segregation, as the strain changes (dopant: C; crystal: Si; face: (001)-2×1; cover: none)", "what_changes": "the strain", "here": "strained by +3.0% in its plane"}, {"series": "surface segregation, as the dopant changes (crystal: Si; face: (001)-2×1; cover: none; strain: strained by +3.0% in its plane)", "what_changes": "the dopant", "here": "C"}, {"series": "surface segregation, as the cover changes (dopant: C; crystal: Si; face: (001)-2×1; strain: strained by +3.0% in its plane)", "what_changes": "the cover", "here": "none"}], "method": {"slab": "The slab has 14 atomic layers, and was built, before its strain, at the bulk's r²SCAN+rVV10 lattice constants. Its lowest two layers are held, as is the underside's ending of H. The top's reconstruction and cover were chosen, and weren't tested against others. The dopant was relaxed from the lattice's sites. No other form, such as an interstitial, was searched for. For this record DFT relaxed all but the 64 held atoms of the slab's 256 (Si₂₂₃CH₃₂), in a periodic cell of 15.84 by 15.84 Å at 90° (2.51 nm²) that is 30 Å high. Any DFT that went into making the slab beforehand, as for its lattice constants, was done in our DFT code, another plane-wave PAW code.", "dft": "Plane-wave PAW DFT in VASP 6.6.1, with a cutoff of 500 eV, the single k-point (0.25, 0.25), Gaussian smearing of 0.02 eV and a dipole correction. The PAW datasets are VASP's C_GW_new, H_GW and Si, whose projectors are applied in real space on slabs. Structures were converged on r²SCAN+rVV10's own forces, to 0.03 eV/Å unless a doubt says otherwise, by our optimiser, in which a learned potential only chooses the next point. Each energy is then a single point from a fresh start, with its total moment held at a whole number. Where a closed shell on a slab had orbitals that polarise easily, or a narrow gap, a start with opposed moments was tried too, and a triplet if that won, if the gap was narrow or, in r²SCAN+rVV10, if one atom had filled and empty levels close together. A molecule with a small gap was tried at other total moments. Other methods began from r²SCAN+rVV10's moments, and on a slab kept an open shell's total. The lowest state is given, and that search can miss a lower one. The values in HSE06-D3(BJ), rev-vdW-DF2 and RPBE are such single points on r²SCAN+rVV10's structures, and not those methods' own minima or saddles. RPBE has no dispersion term, so can put a state that dispersion binds, as it does a large adsorbed molecule, far too high. Short launches in RPBE start each run, seed its spins, and print the charges of r²SCAN+rVV10's orbitals, which they then hold still. Their energies and forces, of which VASP can warn, aren't used.", "search": "Each slab was relaxed by DFT from the built lattice, with no search for rebuilt forms, so a lower form may exist."}, "known_errors": ["This sort of step missed our check against measurements. Against 6 measured segregation enthalpies on Si(001) and Ge(001), r²SCAN+rVV10 was off by 0.29 eV on average (53% of their mean size), and too low in 4. On the same structures the error was 0.30 eV (53%) in HSE06-D3(BJ), 0.26 eV (47%) in rev-vdW-DF2, 0.28 eV (51%) in RPBE. Of 9 differences over 0.3 eV between those cases, r²SCAN+rVV10 had the right sign in 8, and was off by 0.39 eV (72%) on average. The references are all one laboratory's, from growth that may not have reached equilibrium, and no compound was checked. These checks, and any counts of repeated searches, are from calculations in our DFT code, another code. On our DFT code's structures for 81 cases, VASP's barriers and energies differed from that code's by a mean 0.016 eV in r²SCAN+rVV10 (1.4% of their mean size), by 0.009 eV or less in HSE06-D3(BJ) and RPBE (under 1%), and by 0.031 eV in rev-vdW-DF2 (3%). In the 38 quickest of 64 cases that were repeated whole, r²SCAN+rVV10's values differed by a median 0.013 eV (1%). But three of those searches ended with another path or site, and had values up to fourfold, or 1.5 eV, apart.", "In our DFT code, a finer k-mesh moved barriers and reaction energies by under 0.01 eV on average (under 1%), and by 0.17 eV at most.", "Segregation energies can depend more on the k-mesh than that average, where the dopant gives a carrier. A dopant can also give its carrier to the surface's own states, and its energy then needn't have levelled off by the deep reference's layer. Those tests were in our DFT code.", "Energies are electronic ones, extrapolated to no smearing, with no zero-point, thermal or entropy terms and no spin–orbit coupling. They hold for this slab and coverage, and the slab's size wasn't varied for this case."], "doubts": ["Some of these results are doubtful; see the notes after them."], "values": [{"quantity": "segregation energy to the top atomic layer", "definition": "The neutral slab's energy with the C atom there, less that with it in the ninth atomic layer, so it's negative where the shallower site is favoured. There is one C atom to 251 Å² of the face, so neither state is the dilute bulk's.", "eV": {"r²SCAN+rVV10": -1.24, "HSE06-D3(BJ)": -1.12, "rev-vdW-DF2": -1.03, "RPBE": -1.11}, "agreement": "The slab's 3 methods with dispersion agree on the sign, and span 0.21 eV, or 17% of r²SCAN+rVV10's value. RPBE, without dispersion, has the same sign as r²SCAN+rVV10."}, {"quantity": "segregation energy to the second atomic layer", "definition": "As for the value before, at this site.", "eV": {"r²SCAN+rVV10": -0.61, "HSE06-D3(BJ)": -0.48, "rev-vdW-DF2": -0.53, "RPBE": -0.58}, "agreement": "The slab's 3 methods with dispersion agree on the sign, and span 0.13 eV, or 21% of r²SCAN+rVV10's value. RPBE, without dispersion, has the same sign as r²SCAN+rVV10."}, {"quantity": "segregation energy to the third atomic layer (between the dimer rows)", "definition": "As for the value before, at this site.", "eV": {"r²SCAN+rVV10": 0.32, "HSE06-D3(BJ)": 0.46, "rev-vdW-DF2": 0.35, "RPBE": 0.4}, "agreement": "The slab's 3 methods with dispersion agree on the sign, and span 0.14 eV, or 44% of r²SCAN+rVV10's value. RPBE, without dispersion, has the same sign as r²SCAN+rVV10."}, {"quantity": "segregation energy to the third atomic layer (under a dimer row)", "definition": "As for the value before, at this site.", "eV": {"r²SCAN+rVV10": -0.82, "HSE06-D3(BJ)": -0.73, "rev-vdW-DF2": -0.6, "RPBE": -0.58}, "agreement": "The slab's 3 methods with dispersion agree on the sign, and span 0.22 eV, or 27% of r²SCAN+rVV10's value. RPBE, without dispersion, has the same sign as r²SCAN+rVV10."}, {"quantity": "segregation energy to the fourth atomic layer (between the dimer rows)", "definition": "As for the value before, at this site.", "eV": {"r²SCAN+rVV10": 0.27, "HSE06-D3(BJ)": 0.34, "rev-vdW-DF2": 0.32, "RPBE": 0.35}, "agreement": "The slab's 3 methods with dispersion agree on the sign, and span 0.07 eV, or 26% of r²SCAN+rVV10's value. RPBE, without dispersion, has the same sign as r²SCAN+rVV10."}, {"quantity": "segregation energy to the fourth atomic layer (under a dimer row)", "definition": "As for the value before, at this site.", "eV": {"r²SCAN+rVV10": -0.94, "HSE06-D3(BJ)": -0.93, "rev-vdW-DF2": -0.87, "RPBE": -0.81}, "agreement": "The slab's 3 methods with dispersion agree on the sign, and span 0.07 eV, or 7% of r²SCAN+rVV10's value. RPBE, without dispersion, has the same sign as r²SCAN+rVV10."}, {"quantity": "segregation energy to the sixth atomic layer", "definition": "As for the value before, at this site.", "eV": {"r²SCAN+rVV10": -0.05, "HSE06-D3(BJ)": -0.05, "rev-vdW-DF2": -0.05, "RPBE": -0.05}, "agreement": "The slab's 3 methods with dispersion agree on the sign, and span 0.00 eV. RPBE, without dispersion, has the same sign as r²SCAN+rVV10."}], "notes": ["HSE06-D3(BJ)'s values, and any that build on them, are less sure for the state “C in the top atomic layer”, the state “C in the second atomic layer”, the state “C in the third atomic layer (under a dimer row)”, the state “C in the fourth atomic layer (between the dimer rows)”, the state “C in the sixth atomic layer” and the state “C in the ninth atomic layer”, where r²SCAN+rVV10's gap is under 0.3 eV, since exact exchange on so few k-points can open a false gap.", "HSE06-D3(BJ)'s exact exchange is on VASP's coarser grid (PRECFOCK = Fast). "], "states": {"about": "All of these are r²SCAN+rVV10's, unless a key names another method. An atom's number is its place in the cell, and a bonded neighbour is any atom within about 1.3 times the sum of the covalent radii, which at a saddle can be a mere contact. An atom's moment is that within its Voronoi cell. A slab's gap and edges are those of the whole thin slab at its k-points, surface states and underside included, so they aren't the material's own. Those points omit Γ, so they can overstate even the slab's gap, and serve only to compare states. The dipole is the whole cell's, and is positive where its positive end is on top. Bader's charges are left out where their basins were doubtful, and on a slab with covalent bonds between like atoms, where their signs can mislead. Hirshfeld's are on another scale, and are usually several times smaller. ", "each": [{"state": "C in the top atomic layer", "formula": "Si₂₂₃CH₃₂", "forms_relaxed_by_dft": 2, "bonded_neighbours_Å": {"C11": "Si12 1.81, Si23 1.90, Si27 1.90"}, "hirshfeld_charges_e": {"C11": -0.3}, "gap_eV": {"r²SCAN+rVV10": 0.26, "HSE06-D3(BJ)": 0.57}, "band_edges_from_the_vacuum_eV": {"r²SCAN+rVV10": {"highest_filled": -5.09, "lowest_empty": -4.83}, "HSE06-D3(BJ)": {"highest_filled": -5.2, "lowest_empty": -4.63}}, "dipole_e_Å": -0.27, "positions_Å": "C11 8.77 7.92 23.33; Si12 10.58 7.92 23.37; Si23 8.13 6.19 22.86; Si27 8.13 9.64 22.86"}, {"state": "C in the second atomic layer", "formula": "Si₂₂₃CH₃₂", "forms_relaxed_by_dft": 4, "bonded_neighbours_Å": {"C23": "Si7 1.94, Si11 1.95, Si38 2.04, Si39 2.06"}, "hirshfeld_charges_e": {"C23": -0.27}, "gap_eV": {"r²SCAN+rVV10": 0.26, "HSE06-D3(BJ)": 0.55}, "band_edges_from_the_vacuum_eV": {"r²SCAN+rVV10": {"highest_filled": -5.1, "lowest_empty": -4.83}, "HSE06-D3(BJ)": {"highest_filled": -5.21, "lowest_empty": -4.65}}, "dipole_e_Å": -0.3, "positions_Å": "Si7 8.85 4.26 23.12; Si11 8.84 7.69 23.18; C23 8.16 5.98 22.54; Si38 6.30 5.96 21.70; Si39 9.84 5.97 21.35"}, {"state": "C in the third atomic layer (between the dimer rows)", "formula": "Si₂₂₃CH₃₂", "forms_relaxed_by_dft": 2, "bonded_neighbours_Å": {"C38": "Si23 2.02, Si22 2.04, Si58 2.05, Si54 2.06"}, "hirshfeld_charges_e": {"C38": -0.25}, "moments_muB": {"cell": 0.0, "Si7": -0.48, "Si8": 0.33, "Si11": 0.11}, "gap_eV": {"r²SCAN+rVV10": 0.33, "HSE06-D3(BJ)": 0.54}, "band_edges_from_the_vacuum_eV": {"r²SCAN+rVV10": {"highest_filled": -5.04, "lowest_empty": -4.71}, "HSE06-D3(BJ)": {"highest_filled": -5.09, "lowest_empty": -4.56}}, "dipole_e_Å": -0.24, "positions_Å": "Si22 4.20 6.00 22.56; Si23 7.72 5.94 22.53; C38 5.96 5.95 21.53; Si54 5.94 4.22 20.42; Si58 5.97 7.68 20.41"}, {"state": "C in the third atomic layer (under a dimer row)", "formula": "Si₂₂₃CH₃₂", "forms_relaxed_by_dft": 2, "bonded_neighbours_Å": {"C39": "Si55 1.95, Si59 1.95, Si24 2.00, Si23 2.01"}, "hirshfeld_charges_e": {"C39": -0.27}, "moments_muB": {"cell": 0.0, "Si15": 0.47, "Si4": -0.45, "Si16": -0.31, "Si3": 0.29}, "gap_eV": {"r²SCAN+rVV10": 0.27, "HSE06-D3(BJ)": 0.53}, "band_edges_from_the_vacuum_eV": {"r²SCAN+rVV10": {"highest_filled": -5.06, "lowest_empty": -4.79}, "HSE06-D3(BJ)": {"highest_filled": -5.14, "lowest_empty": -4.6}}, "dipole_e_Å": -0.2, "positions_Å": "Si23 8.36 5.86 22.47; Si24 11.44 6.00 22.47; C39 9.90 5.93 21.19; Si55 9.90 4.25 20.20; Si59 9.90 7.62 20.21"}, {"state": "C in the fourth atomic layer (between the dimer rows)", "formula": "Si₂₂₃CH₃₂", "forms_relaxed_by_dft": 2, "bonded_neighbours_Å": {"C58": "Si42 2.05, Si38 2.05, Si75 2.05, Si74 2.06"}, "hirshfeld_charges_e": {"C58": -0.25}, "moments_muB": {"cell": 0.0, "Si4": -0.49, "Si3": 0.39, "Si16": 0.14, "Si15": -0.12}, "gap_eV": {"r²SCAN+rVV10": 0.25, "HSE06-D3(BJ)": 0.5}, "band_edges_from_the_vacuum_eV": {"r²SCAN+rVV10": {"highest_filled": -5.1, "lowest_empty": -4.85}, "HSE06-D3(BJ)": {"highest_filled": -5.17, "lowest_empty": -4.67}}, "dipole_e_Å": -0.28, "positions_Å": "Si38 5.93 6.24 21.42; Si42 5.93 9.59 21.42; C58 5.95 7.92 20.24; Si74 4.30 7.92 19.02; Si75 7.61 7.91 19.04"}, {"state": "C in the fourth atomic layer (under a dimer row)", "formula": "Si₂₂₃CH₃₂", "forms_relaxed_by_dft": 2, "bonded_neighbours_Å": {"C59": "Si43 1.96, Si39 1.96, Si75 2.00, Si76 2.01"}, "hirshfeld_charges_e": {"C59": -0.28}, "gap_eV": {"r²SCAN+rVV10": 0.35, "HSE06-D3(BJ)": 0.67}, "band_edges_from_the_vacuum_eV": {"r²SCAN+rVV10": {"highest_filled": -5.17, "lowest_empty": -4.82}, "HSE06-D3(BJ)": {"highest_filled": -5.32, "lowest_empty": -4.65}}, "dipole_e_Å": -0.24, "positions_Å": "Si39 9.92 6.28 21.13; Si43 9.92 9.51 21.13; C59 9.90 7.89 20.01; Si75 8.17 7.91 19.00; Si76 11.64 7.91 19.00"}, {"state": "C in the sixth atomic layer", "formula": "Si₂₂₃CH₃₂", "forms_relaxed_by_dft": 2, "bonded_neighbours_Å": {"C87": "Si102 2.02, Si75 2.03, Si71 2.03, Si103 2.05"}, "hirshfeld_charges_e": {"C87": -0.25}, "gap_eV": {"r²SCAN+rVV10": 0.28, "HSE06-D3(BJ)": 0.62}, "band_edges_from_the_vacuum_eV": {"r²SCAN+rVV10": {"highest_filled": -5.19, "lowest_empty": -4.91}, "HSE06-D3(BJ)": {"highest_filled": -5.34, "lowest_empty": -4.72}}, "dipole_e_Å": -0.33, "positions_Å": "Si71 7.86 4.26 18.65; Si75 7.89 7.62 18.65; C87 7.87 5.94 17.51; Si102 6.22 5.94 16.35; Si103 9.61 5.94 16.41"}, {"state": "C in the ninth atomic layer", "formula": "Si₂₂₃CH₃₂", "forms_relaxed_by_dft": 2, "bonded_neighbours_Å": {"C139": "Si122 2.03, Si151 2.04, Si155 2.04, Si123 2.05"}, "hirshfeld_charges_e": {"C139": -0.25}, "gap_eV": {"r²SCAN+rVV10": 0.28, "HSE06-D3(BJ)": 0.62}, "band_edges_from_the_vacuum_eV": {"r²SCAN+rVV10": {"highest_filled": -5.19, "lowest_empty": -4.91}, "HSE06-D3(BJ)": {"highest_filled": -5.34, "lowest_empty": -4.72}}, "dipole_e_Å": -0.32, "positions_Å": "Si122 6.23 7.92 14.65; Si123 9.61 7.92 14.70; C139 7.93 7.92 13.54; Si151 7.93 6.22 12.40; Si155 7.93 9.62 12.40"}]}, "notes_on_the_results": {"doubts": ["In at least one state a bare dimer is flat, with opposed spins, where the clean face's are buckled. "]}, "run_times": ["r²SCAN+rVV10 relaxation in VASP, with the learned potential PET-MAD choosing the steps, 24 runs (256 atoms): 3,104 to 14,006 s each on 32 vCPUs (AMD EPYC, Intel Xeon).", "r²SCAN+rVV10 single point in VASP, after a rough start in RPBE, 24 runs (256 atoms): 4,459 to 16,370 s each on 32 vCPUs (AMD EPYC, Intel Xeon).", "rev-vdW-DF2 single point in VASP, after a rough start in RPBE, 8 runs (256 atoms): 1,379 to 3,932 s each on 32 vCPUs (AMD EPYC, Intel Xeon).", "RPBE single point in VASP, after a rough start in RPBE, 8 runs (256 atoms): 855 to 3,588 s each on 32 vCPUs (AMD EPYC, Intel Xeon).", "HSE06-D3(BJ) single point in VASP, after a rough start in RPBE, 8 runs (256 atoms): 12,435 to 31,545 s each on 32 vCPUs (AMD EPYC, Intel Xeon)."]}